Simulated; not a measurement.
{"formula": "TaW", "space_group": "Pm-3m", "property": "phonon-limited electrical resistivity", "method": {"name": "Harmonic phonons and their coupling to the electrons by linear response in PBEsol, with spin–orbit coupling, and then the Boltzmann equation, whose result our own script scales to the converged plasma energy", "program": "dft", "known_error": "In our tests on 16 heavy metals it gave 0.6 to 1.3 times the measured resistivities, and typically 0.85 times."}, "notes": ["Its metals are perfectly ordered here, and a real alloy of them may not be. The resistivity is the ordered model's. Scattering by disorder is left out, and can far outweigh the phonons', so the disordered alloy's may be many times higher.", "The mesh of phonons stands for a supercell 14 Å wide. The electrons' smearing of 0.4 eV, with which the phonons were calculated, can hide a weak charge-density wave. For the sums over the Fermi surface, the phonons and their coupling were interpolated onto a much denser mesh.", "The wire is a square one along an edge of the cubic cell, whose walls scatter every electron diffusely. Wires in other directions may differ: in our two tests on cubic metals, they gave up to 7% more in NiAl, and about twice as much in ReO₃.", "In our tests on 19 superconductors, which were without spin–orbit coupling, λ in PBEsol missed the value inferred from experiment by a factor of 1.4 on average.", "It's in PBEsol since we don't run r²SCAN's linear response with spin–orbit coupling."], "caution": "Some of these results are doubtful; see the notes after them.", "values": {"resistivity_300K_microohm_cm": 6.1, "resistivity_rise_300K_percent_per_K": 0.36, "resistivity_77K_microohm_cm": 0.89, "resistivity_of_8nm_wire_along_best_of_three_axes_300K_microohm_cm": 15, "current_weighted_mean_free_path_300K_nm": 12, "drude_lifetime_300K_fs": 13, "electronic_thermal_conductivity_by_wiedemann_franz_300K_W_per_m_K": 120, "plasma_energy_eV": 8.0, "root_mean_square_fermi_speed_1e6_m_per_s": 0.69, "states_of_both_spins_at_fermi_level_per_eV_per_atom": 0.85, "electron_phonon_coupling_lambda": 0.38, "transport_electron_phonon_coupling": 0.36, "phonon_energy_below_which_half_of_the_transport_coupling_lies_meV": 19, "phonon_energy_below_which_half_of_the_resistivity_at_77K_lies_meV": 18}, "structure": {"cell": {"a": 3.227}, "sites": [["Ta", "1a", 0, 0, 0], ["W", "1b", 0.5, 0.5, 0.5]], "relaxed_in": "r²SCAN", "starting_structure": "a calculated one from the Open Quantum Materials Database"}, "ground_state": {"method": "r²SCAN", "program": "dft", "energy_above_hull_meV_per_atom": 9, "magnetic_order": "none"}, "notes_on_the_results": {"notes": ["The values aren't for the structure given, but for the one to which it relaxes again in PBEsol without spin–orbit coupling, where its volume is 1.8% smaller.", "The density of states is averaged over much less than 0.1 eV, and a mean over that range differs from it.", "In μΩ cm, the resistivity is 1207 times the transport coupling, λ_tr, over the square of the plasma energy in eV, times 0.96 for how fully 300 K excites the phonons, and times 0.92 for the rest: the current favours the states that scatter least, and the bands change within kT of the Fermi level. The rise with temperature and the value at 77 K are by Ziman's formula, which at 77 K lay 10 to 80% above the full Boltzmann equation in our tests.", "The mean free path isn't scaled to the converged plasma energy, and its convergence with the mesh for the Fermi surface wasn't checked. With an eighth of the points on the mesh for the Fermi surface, the resistivity comes out within 1%, and the wire's differs by under 1%. The full mesh's density of states is within 3% of the converged one. The phonons' own mesh wasn't refined. At q = (0.5, 0, 0) and q = (0.5, 0.5, 0) in the reciprocal axes of the cell that is given, where a distortion would double the primitive cell, the phonons are merely interpolated, so an instability there could be missed.", "The remaining notes are on the crystal's structure and ground state.", "The crystal lies 9 meV per atom above another structure of this formula, one from OQMD in space group Imma."]}, "run_times": {"this_property": ["PBEsol single point (2 atoms, 256 k-points): 2 s on 4 vCPUs (AMD EPYC).", "PBEsol relaxation, 2 runs (2 atoms, 4 steps): 6 s (2,916 k-points) and 8 s (6,912 k-points) on 4 vCPUs (Intel Xeon 6975P-C).", "PBEsol+SOC DFPT electron–phonon coupling with its ground state, Boltzmann resistivity and Eliashberg equations (2 atoms, 1,458 k-points, 54-point q-mesh, 35,152-point fine k- and q-mesh): 10 min on 60 vCPUs (Intel Xeon).", "Together these used 10 vCPU-hours."]}}